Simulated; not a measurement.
{"formula": "SrCl2", "space_group": "Fm-3m", "property": "relaxed structure and ground state", "method": {"name": "rev-vdW-DF2", "program": "VASP 6.6.1", "in_general": "The crystal is relaxed with density functional theory in VASP, a plane-wave PAW code, using rev-vdW-DF2, a nonlocal van der Waals functional, with spin. DFT starts from a learned potential's guess (PET-MAD or PET-OMat) where that lies near the starting structure, and from the starting structure too where the guess goes far. A few collinear magnetic orders are tried wherever a moment survives, and the relaxation keeps the starting symmetry unless such an order lowers it. All this is at 0 K, for perfectly ordered crystals, without zero-point energy, spin–orbit coupling or a Hubbard U. VASP gives the energies, forces and stresses, and our own optimiser moves the atoms and the cell, with the stress corrected for the finite cutoff."}, "values": {"volume_Å3_per_atom": 28.08, "density_g_per_cm3": 3.12, "formation_energy_eV_per_atom": -2.716, "band_gap_eV": 5.11, "least_direct_gap_eV": 5.32, "magnetic_order": "none"}, "structure": {"cell": {"a": 6.959}, "sites": [["Sr", "4a", 0, 0, 0], ["Cl", "8c", 0.25, 0.25, 0.25]], "relaxed_in": "rev-vdW-DF2", "starting_structure": "a measured one from the Crystallography Open Database", "before_relaxation": {"space_group": "Fm-3m", "cell": {"a": 6.971}, "sites": [["Sr", "4a", 0, 0, 0], ["Cl", "8c", 0.25, 0.25, 0.25]]}}, "measured": ["Measured at an unlisted temperature: a = 6.971 Å (Brauer and Müller, Zeitschrift für anorganische und allgemeine Chemie 295, 218, 1958; COD 1541509). The relaxed volume is 0.5% smaller."], "notes_on_the_results": {"notes": ["Relaxed SrCl₂: space group Fm-3m, 3 atoms in the primitive cell, 28.08 Å³ per atom, 3.12 g/cm³", "Neighbours: Sr has 8 Cl at 3.01 Å [SrCl₈ cube]. Cl has 4 Sr at 3.01 Å.", "Formation energy: −2.716 eV per atom, from fcc Sr (space group Fm-3m) and Cl₂ molecules.", "Magnetism: no moments survive from a start with parallel spins.", "Band gap (rev-vdW-DF2): 5.11 eV, indirect, from X to Γ. The least direct gap is 5.32 eV, at X."]}, "run_times": {"this_calculation": ["VASP, rev-vdW-DF2 single point, 2 runs (3 atoms): 17 s (4×4×4 k-mesh, spin-polarised, light settings) and 27 s (6×6×6 k-mesh) on 16 vCPUs (AMD EPYC).", "The learned potential PET-OMat, finite-difference Hessian to precondition DFT's relaxation (3 atoms): 6 s on 4 vCPUs (AMD EPYC).", "VASP, rev-vdW-DF2 relaxation (3 atoms, 4×4×4 k-mesh, 3 steps): 30 s on 16 vCPUs (Intel Xeon).", "VASP, rev-vdW-DF2 single point with band energies (3 atoms, 5×5×5 k-mesh, bands at 65 k-points): 29 s on 16 vCPUs (AMD EPYC).", "Together these used 28 vCPU-minutes."]}}